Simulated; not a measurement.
{"molecule": "C5Me5H", "what": "The cross section and rate for the ionisation of pentamethylcyclopentadiene by electrons, with its polarisability, in the gas", "formula": "C10H16", "smiles": "CC1=C(C)C(C)C(C)=C1C", "about": "Each species is calculated as one molecule in vacuum, in its lowest form found. Molecules are chosen to fill series, and some have never been made.", "method": {"structure": "The lowest form found of the neutral, a singlet, from starts that the learned potential OrbMol-v2 proposed. It was relaxed in ωB97X-D3(BJ), in PySCF.", "cross_section": "The binary-encounter-Bethe (BEB) model of Kim and Rudd (Phys. Rev. A 50, 3954), a formula with no fitted constant, on the binding and kinetic energies of Hartree–Fock orbitals from PySCF 2.15.1. Those are in def2-TZVP. The level with the largest share (100%) of the orbital that ωB97X-D3(BJ)'s ion lacks is moved to ωB97M-V's vertical ionisation energy, as is any that lies above that, and the others keep Hartree–Fock's energies, which are often too deep. The rates depend strongly on those levels, so they're rougher than the peak. It's the total over all the ions that a collision gives, but leaves out excitation followed by autoionisation. Orbitals of like energies are listed together.", "on_G₀W₀'s_levels": "The same sum, on ωB97X-D3(BJ)'s orbitals in that basis, with their binding energies from PySCF's G₀W₀ (density-fitted, by analytic continuation), and with no level moved. Each estimates a band of the photoelectron spectrum, without spin–orbit coupling, though beyond about 20 eV a real band often breaks up into satellites. Levels that DFT puts deeper than 40 eV only keep DFT's energies, and are marked so. A level's make-up is Löwdin's, in the free atoms' orbitals.", "dipole_and_polarisability": "ωB97M-V without its VV10 term, in PySCF, with all electrons in x2c-TZVPPall and diffuse functions. The polarisability is the electronic part alone, from the dipole in small static fields."}, "checks_against_measurements": ["On 13 measured peak cross sections of main-group molecules (etchants, CO2 and halides of Si, Ga, Ge and Sn), BEB on Hartree–Fock's levels is off by a mean of 1.54 Å² (20.6%), and it misses the limits that were set beforehand (20% in values, 50% in their differences, and 85% of those with the right sign). Its mean signed error is -9.8%, and its largest is 3.71 Å². Its differences between related molecules are 38% off, and 10 of the 11 that are clearly not zero have the right sign. On those 13, BEB on G₀W₀'s levels is off by 22.7%, and misses the limits too. On 7 more (alcohols, oxides of nitrogen and C2H2), which are too few to judge, the two are off by 12.5% and 20.6%, or 16.1% and 19.5% with a rough value for SiMe4.", "The rates, and the cross sections away from the peak, aren't checked.", "On 240 measured photoelectron bands up to 20 eV, of 50 small closed-shell molecules with no metal (matched in order), G₀W₀ is off by a mean of 0.24 eV (1.6%) and at most 1.0 eV, which passes the limit of 3% that was set beforehand. On 58 measured first bands of closed shells, many with heavy atoms, G₀W₀ is off by a mean of 0.15 eV (1.3%) and at most 0.5 eV, which passes the limit of 3% that was set beforehand. Radicals' aren't checked.", "On 16 measured polarisabilities (of hydrides, halides, three metallocenes and OsO4), ωB97M-V is off by a mean of 0.31 Å³ (3.6%), which passes the limit of 6% that was set beforehand, as do its trends. Its mean signed error is -2.2%, and its largest is 0.93 Å³. Its differences between related molecules are 11% off, and 23 of the 23 that are clearly not zero have the right sign."], "vertical_ionisation_energy_eV": {"ωB97M-V": 7.25, "PBE0-D3(BJ)": 7.12, "r²SCAN-D4": 7.01, "B2GP-PLYP-D3(BJ)": 7.31, "CCSD(T)": 7.53}, "Hartree–Fock_orbitals_[binding_eV,kinetic_eV,electrons]": [[7.5, 31.6, 2, "moved to the ionisation energy"], [10.2, 29.2, 2], [12.1, 38.0, 2], [12.5, 38.1, 4], [13.8, 30.4, 2], [14.0, 39.0, 2], [14.1, 28.8, 2], [14.7, 27.4, 6], [14.9, 26.3, 2], [15.4, 26.0, 4], [15.8, 28.7, 4], [16.3, 29.3, 2], [17.1, 26.8, 2], [18.4, 33.4, 2], [19.1, 34.6, 2], [22.5, 37.6, 2], [22.9, 41.4, 2], [25.4, 34.2, 2], [26.1, 36.5, 4], [28.1, 37.1, 4], [31.4, 37.5, 2], [305.2, 435.9, 20]], "BEB_cross_section_Å²": {"8 eV": 0.215, "10 eV": 0.797, "12 eV": 1.53, "15 eV": 3.3, "20 eV": 8.5, "30 eV": 16.3, "50 eV": 22.9, "70 eV": 24.4, "100 eV": 23.7, "200 eV": 18.7, "500 eV": 10.9, "1000 eV": 6.6}, "its_peak": {"eV": 74, "Å²": 24.4}, "BEB_rate_coefficient_for_Maxwellian_electrons_m³_per_s": {"kT = 2 eV": {"value": 1e-15, "with_the_methods'_highest_and_lowest_ionisation_energies": [8.6e-16, 1.1e-15]}, "kT = 3 eV": {"value": 5.9e-15, "with_the_methods'_highest_and_lowest_ionisation_energies": [5.4e-15, 6.4e-15]}, "kT = 5 eV": {"value": 3.3e-14, "with_the_methods'_highest_and_lowest_ionisation_energies": [3.2e-14, 3.4e-14]}, "kT = 10 eV": {"value": 1.7e-13, "with_the_methods'_highest_and_lowest_ionisation_energies": [1.6e-13, 1.7e-13]}}, "on_G₀W₀'s_levels": {"G₀W₀_levels_[binding_eV,kinetic_eV,electrons,make-up]": [[7.5, 33.5, 2, "88% C 2p"], [9.8, 30.8, 2, "81% C 2p"], [11.1, 38.7, 2, "82% C 2p"], [11.4, 39.1, 4, "78% C 2p"], [12.7, 40.3, 2, "87% C 2p"], [12.9, 30.9, 2, "69% C 2p, 29% H 1s"], [13.3, 29.6, 2, "60% C 2p, 39% H 1s"], [13.8, 28.1, 6, "61% C 2p, 36% H 1s"], [14.0, 27.0, 2, "61% C 2p, 36% H 1s"], [14.4, 27.1, 4, "64% C 2p, 30% H 1s"], [14.6, 29.6, 4, "66% C 2p, 26% H 1s"], [14.9, 29.4, 2, "77% C 2p"], [15.6, 26.9, 2, "73% C 2p, 20% H 1s"], [16.5, 33.3, 2, "70% C 2p"], [17.1, 34.5, 2, "65% C 2p"], [19.8, 38.5, 2, "39% C 2s, 32% C 2p"], [20.0, 42.6, 2, "42% C 2s, 35% C 2p"], [22.2, 34.9, 2, "39% C 2s, 32% C 2p"], [22.8, 37.5, 4, "53% C 2s, 29% H 1s"], [24.2, 37.6, 4, "60% C 2s, 22% C 2p"], [26.5, 38.0, 2, "73% C 2s"], [279.3, 435.4, 20, "99% C 1s", "DFT's"]], "BEB_cross_section_Å²": {"8 eV": 0.117, "10 eV": 0.661, "12 eV": 1.58, "15 eV": 4.17, "20 eV": 10.4, "30 eV": 19.3, "50 eV": 26.2, "70 eV": 27.5, "100 eV": 26.5, "200 eV": 20.7, "500 eV": 12.0, "1000 eV": 7.25}, "its_peak": {"eV": 71, "Å²": 27.5}, "BEB_rate_coefficient_for_Maxwellian_electrons_m³_per_s": {"kT = 2 eV": 1e-15, "kT = 3 eV": 6.6e-15, "kT = 5 eV": 3.9e-14, "kT = 10 eV": 2e-13}, "agreement": "Its first level, at 7.53 eV, is 4% above ωB97M-V's vertical ionisation energy. Its peak is 13% above that on Hartree–Fock's levels, and its rate at kT = 3 eV is 11% above theirs."}, "in_ωB97M-V": {"dipole_moment_D": 0.07, "mean_polarisability_Å³": 18.1}, "atoms_in_ωB97X-D3(BJ)_Å": "C 0.000 0.000 0.000; C 1.071 -1.040 0.151; C 0.934 -2.381 0.256; C -0.318 -3.206 0.244; C 2.306 -3.009 0.393; C 2.606 -4.060 -0.683; C 3.244 -1.820 0.354; C 4.731 -1.980 0.458; C 2.517 -0.689 0.213; C 3.001 0.729 0.129; H -1.005 -0.445 -0.021; H 0.032 0.726 0.830; H 0.134 0.574 -0.932; H -1.221 -2.580 0.226; H -0.355 -3.869 -0.638; H -0.375 -3.855 1.134; H 2.380 -3.489 1.389; H 2.539 -3.607 -1.685; H 1.892 -4.897 -0.635; H 3.618 -4.478 -0.562; H 5.008 -2.548 1.362; H 5.246 -1.010 0.500; H 5.137 -2.536 -0.405; H 4.096 0.794 0.199; H 2.696 1.196 -0.822; H 2.573 1.343 0.939", "run_times": ["ωB97X-D3(BJ) relaxations of a neutral species, with its vibrations, and its single points in four functionals and with spin–orbit coupling, and its ions at that structure, its Hartree–Fock orbitals and its dipole in small fields, in PySCF (26 atoms): 1,206 s on 8 vCPUs (AMD EPYC).", "ωB97X-D3(BJ) single points of a neutral and its cation, with the neutral's Hartree–Fock orbitals and G0W0 levels, in PySCF (26 atoms): 269 s on 8 vCPUs (AMD EPYC)."]}